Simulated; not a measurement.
{"formula": "Tc3Pd", "space_group": "P6_3/mmc", "property": "relaxed structure and formation energy", "method": {"name": "r²SCAN", "program": "dft", "known_error": "On alloys and other crystals with few anions or none in our tests, it missed measured formation enthalpies by 0.05 eV per atom and volumes by 1.5% on average. Its competing phases and elements may have used any of our builds. Put on one zero, their energies agreed within 0.13 meV per atom in nine of ten, but about one magnetic run in fifty ended in another state."}, "notes": ["A learned potential took the relaxation's first steps, and DFT finished it. No distortion of lower symmetry was looked for, except any that an order of spins or orbitals brings, so the crystal may be unstable against one.", "The hull is built from a list of measured and predicted phases of these elements, in the same method. Most of those were relaxed by a learned potential and then loosely by DFT, which in a few left the potential's cell as it was.", "In our tests the cohesive energies of 22 transition metals missed by 0.4 eV per atom on average, and a compound carries its elements' errors in proportion.", "The density takes Tc's mass number as 98.", "The states at the Fermi level are averaged over about 0.1 eV.", "The formation energy is relative to hcp Tc and fcc Pd (ferromagnetic in r²SCAN, unlike the real metal; the moments lower that metal by about 10 meV per Pd atom).", "The relaxed crystal is itself among the listed phases, one from the Materials Project.", "Technetium has no stable isotope, so this crystal is radioactive."], "values": {"formation_energy_eV_per_atom": -0.088, "energy_above_hull_meV_per_atom": 0, "cohesive_energy_eV_per_atom": 5.81, "band_gap_eV": 0.0, "states_at_fermi_level_per_eV_per_atom": 0.39, "unenhanced_sommerfeld_coefficient_mJ_per_K2_per_mol_of_atoms": 0.92, "density_g_per_cm3": 11.64, "volume_Å3_per_atom": 14.27, "magnetic_order": "none", "dimensions_of_bonding": 3, "is_polar": false, "nearest_neighbours_Å": {"Tc–Tc": 2.6, "Tc–Pd": 2.75}, "neighbours": {"Tc": "8 Tc (2 at 2.60, 4 at 2.65 and 2 at 2.90 Å) and 4 Pd at 2.75 Å [anticuboctahedron]", "Pd": "12 Tc at 2.75 Å [anticuboctahedron]"}, "shortest_distances_of_other_pairs_Å": {"Pd–Pd": 3.85}, "lowest_mixture_of_other_formulas": [{"formula": "Tc", "share_of_atoms": 0.562}, {"formula": "Tc3Pd4", "space_group": "P6_3/m", "share_of_atoms": 0.438, "formation_energy_eV_per_atom": -0.095, "structure_is_by_analogy": true}], "energy_above_that_mixture_meV_per_atom": -47}, "structure": {"cell": {"a": 5.499, "c": 4.36}, "sites": [["Tc", "6h", 0.8423, 0.6846, 0.25], ["Pd", "2c", "1/3", "2/3", 0.25]], "relaxed_in": "r²SCAN", "before_relaxation": {"source": "a calculated one from the Materials Project", "space_group": "P6_3/mmc", "cell": {"a": 5.5, "c": 4.371}, "sites": [["Tc", "6h", 0.8425, 0.685, 0.25], ["Pd", "2c", "1/3", "2/3", 0.25]]}}, "notes_on_the_results": {"notes": ["Learned potentials relaxed some other structures of this formula and put them higher, and DFT didn't calculate them. The nearest are in space groups P-6m2 and R-3m, and are estimated to lie about 85 and 135 meV per atom higher.", "No lower state came from starting with parallel spins."]}, "run_times": {"relaxation_and_ground_state": ["The learned potential PET-MAD, first guess at the structure, which DFT may not use (8 atoms): 11 s on 4 vCPUs (AMD EPYC).", "r²SCAN single point, 5 runs (8 atoms): from 5 s (150 k-points, spin-polarised) to 12 s (972 k-points) on 4 vCPUs, summing to 34 s.", "r²SCAN relaxation, 2 runs (8 atoms): 10 s (441 k-points, 6 steps) and 11 s (972 k-points, 4 steps) on 4 vCPUs.", "r²SCAN single point with band energies (8 atoms, 441 k-points, bands at 166 k-points): 21 s on 4 vCPUs (Intel Xeon Platinum 8488C).", "Together these used 5.8 vCPU-minutes."]}}